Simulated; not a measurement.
{"formula": "Sm2OSeF2", "space_group": "P6_3/m", "property": "electric field gradients and quadrupole couplings", "method": {"name": "r²SCAN", "program": "our DFT code", "known_error": "In our tests on 74 crystals, 83 quadrupole couplings of various elements lay typically 10% from the measured ones, and within 25% four times in five, though small ones can be far off."}, "notes": ["The gradients are for atoms at rest. Vzz is the tensor's principal value of largest size. A coupling is the size of eQVzz/h, for the isotope's tabulated quadrupole moment Q (Stone, IAEA, INDC(NDS)-0833, 2021). A site's number counts its element's sites in the structure's order.", "Any hyperfine field from the 4f moments of Sm is left out.", "The remaining notes are on the crystal's structure and ground state.", "Sm is calculated as trivalent, with its 4f electrons held in the core, so their moment and levels are left out. Its PAW file is pslibrary's, regenerated with an added f projector that was set by agreement with VASP.", "Sm's empty 4f level may really lie below the conduction band, and narrow the gap.", "The gap in r²SCAN is usually too narrow, unless a real 4f level lies inside it."], "caution": "Some of these results are doubtful; see the notes after them.", "values": {"sites": {"Sm1": {"Vzz_1e21_V_per_m2": null}, "Sm2": {"Vzz_1e21_V_per_m2": null}, "O": {"Vzz_1e21_V_per_m2": 1.29, "asymmetry": 0.13, "Vzz_axis": "at right angles to c", "isotope": "17O", "quadrupole_coupling_size_MHz": 0.797, "highest_NQR_line_MHz": 0.238}, "Se": {"Vzz_1e21_V_per_m2": -5.0, "asymmetry": 0.68}, "F1": {"Vzz_1e21_V_per_m2": 1.89, "asymmetry": 0.2}, "F2": {"Vzz_1e21_V_per_m2": -3.06, "asymmetry": 0.41}}}, "structure": {"cell": {"a": 13.617, "c": 3.822}, "sites": [["Sm", "6h", 0.0553, 0.2888, 0.25], ["Sm", "6h", 0.1183, 0.6035, 0.25], ["O", "6h", 0.4269, 0.0147, 0.25], ["Se", "6h", 0.4865, 0.2812, 0.25], ["F", "6h", 0.0669, 0.7522, 0.25], ["F", "6h", 0.2088, 0.1072, 0.25]], "relaxed_in": "r²SCAN", "starting_structure": "a calculated one from the Materials Project"}, "ground_state": {"method": "r²SCAN", "program": "our DFT code", "energy_above_hull_meV_per_atom": 0, "magnetic_order_without_4f_moments": "none"}, "notes_on_the_results": {"notes": ["In 10²¹ V/m², Vzz comes out as −7.82 (asymmetry 0.69) at Sm1 and +12.6 (asymmetry 0.58) at Sm2. That isn't given as a value, since the 4f electrons are frozen as a round shell, which leaves out their own gradient.", "Among the atoms of O, Vzz lies along 3 different directions.", "By Löwdin's projections, O's p orbital along the axis of Vzz holds 1.64 electrons, and the two across it 1.67 each on average. These counts move charge from anions to cations, so they compare only between sites with like neighbours, and to about 0.03 electron. In our tests an imbalance of under 0.2 electron followed the gradient poorly."]}, "run_times": {"this_property": ["Our DFT code, r²SCAN single point with electric field gradients (36 atoms, 90 k-points): 22 s on 16 vCPUs (AMD EPYC).", "Our DFT code, r²SCAN single point (36 atoms, 90 k-points): 30 s on 16 vCPUs (AMD EPYC).", "Together these used 14 vCPU-minutes."]}}